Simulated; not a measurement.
{"fragment": "BCl", "formula": "BCl", "face": "Ru(0001)", "about": "Part of a network of reactions for the thermal atomic layer deposition of Ru on itself. The slab was cut from the crystal at rev-vdW-DF2's lattice (a = 2.711, c = 4.276 Å), and is 6.4 Å thick, with its lowest 50% of atoms held. In rev-vdW-DF2's tests of this slab with Cl, CO and an adatom, a finer k-mesh than the energies' moved an energy of adsorption by up to 0.01 eV (0.5%), a wider cell (where the site was the same) by 0.01 eV (0.6%), and more held layers by 0.07 eV (3.3%), where the percentages are of those energies' mean size.", "method": "Plane-wave PAW DFT. rev-vdW-DF2 made the structures and vibrations, from starts that learned potentials proposed, and r²SCAN+rVV10, optB88-vdW and RPBE are single points on those structures. optB88-vdW is close kin to rev-vdW-DF2, so their agreement shows little, and RPBE has no dispersion, so it binds large fragments too weakly. A star marks what is adsorbed. Each fragment is alone in its cell on a clean face, where a film that grows is crowded and rough. Energies are electronic, with no zero-point energy unless they say so. The slab is Ru64, with its lowest 32 atoms held, in a cell of 1.02 nm² by 22.5 Å, with a dipole correction. Its k-mesh is 2×2 shifted for structures and 3×3 shifted for energies, which are extrapolated from a Gaussian smearing of 0.2 eV. Each energy had a search for lower electronic states. rev-vdW-DF2's also tested for a magnet, and the other methods have spin only where it found one. Free molecules and solids were relaxed in rev-vdW-DF2 too, in cells and meshes of their own, and each method has one cutoff for them and the slab. Atoms count as bonded within 1.22 times the sum of their covalent radii plus 0.1 Å, and hollows of different stacking aren't told apart. Wavenumbers are with the slab held still, so by the reduced mass the stretch of a bond to one of its atoms is too low, by up to about half where that atom is much the lighter.", "search": "The learned potential PET-MAD relaxed 40 starts, which were made by docking it at random sites. It then tried 16 changes to the lowest. Another learned potential relaxed 48 more starts. DFT relaxed 3 of the proposed structures.", "known_errors": ["Against 9 binding energies of H, O and small molecules on Ru, Rh and Ir, derived from measurements, the mean absolute error was 0.33 eV (29% of the mean size) in rev-vdW-DF2, 0.49 (43%) in r²SCAN+rVV10, 0.33 (29%) in optB88-vdW and 0.29 (25%) in RPBE. In rev-vdW-DF2, all of them were too strong. RPBE's error is mostly that of NH₃ and two alkanes, which it binds too weakly or not at all. In rev-vdW-DF2, 7 differences between them of over 0.2 eV (0.61 on average) were 25% off, and 100% had the right sign. So rev-vdW-DF2 missed our pass mark (0.2 eV and 25%, with differences under 50% off and 85% right in sign). Trends between faces are barely tested. No measured case had a halogen, a precursor or a large ligand, or was on Mo or a compound.", "A random 75 early fragments were searched again, about three times as hard and from another seed. In rev-vdW-DF2 that found a state over 0.1 eV lower (3% of a mean formation energy) in 6 of them, by at most 0.8 eV. The larger ones among them had had about 50 to 65 starts on PET-MAD, where later ones have 112."], "formation_energy_eV": {"reaction": "BH3(g) + HCl(g) → BCl* + 2 H2(g)", "rev-vdW-DF2": -2.58, "r²SCAN+rVV10": -2.7, "optB88-vdW": -2.5, "RPBE": -2.06, "range": "0.64 eV, 26% of their mean size (0.20 eV without RPBE)", "signs": "agree"}, "in_rev-vdW-DF2": {"bonded": "B to 3 Ru", "bonds_to_the_slab_Å": {"B1–Ru(s)": [2.13, 2.14, 2.14]}, "own_bonds_Å": {"B1–Cl2": 1.75}, "bader_charge_e": -0.08, "bader_charges_e": {"B1": 0.59, "Cl2": -0.67}, "work_function_eV": {"clean": 5.3, "with_it": 5.44}, "d_band_centre_of_the_bonded_atoms_when_clean_eV": -1.46, "largest_move_of_a_slab_atom_Å": 0.09, "wavenumbers_cm-1": "63 65 235 295 301 860", "poses_and_their_eV_above_it_on_the_structures_mesh": [["B to 3 Ru", 0.0], ["B to 3 Ru", 0.16]], "structure_Å": "B1 0.00 0.00 1.43; Cl2 -0.03 0.02 3.18; Ru(s) -1.42 -0.82 0.06; Ru(s) -0.01 1.64 0.06; Ru(s) 1.41 -0.81 0.05"}, "run_times": ["a search for a fragment's poses with the learned potential PET-MAD (66 atoms): 114 s on 16 vCPUs (Intel Xeon).", "relaxations with a learned potential, and not DFT (66 atoms): 5 s on one shared H100.", "rev-vdW-DF2 relaxation of a slab, 4 runs (64 to 66 atoms): 29 to 94 s each on 16 vCPUs (AMD EPYC, Intel Xeon).", "rev-vdW-DF2 single point on a slab, with a search for lower electronic states, 3 runs (64 to 66 atoms): 16 to 1,383 s each on 16 vCPUs (AMD EPYC, Intel Xeon).", "r²SCAN+rVV10 single point on a slab, with a search for lower electronic states, 2 runs (64 to 66 atoms): 130 to 142 s each on 16 vCPUs (AMD EPYC).", "optB88-vdW single point on a slab, with a search for lower electronic states, 2 runs (64 to 66 atoms): 32 to 115 s each on 16 vCPUs (AMD EPYC, Intel Xeon).", "RPBE single point on a slab, with a search for lower electronic states, 2 runs (64 to 66 atoms): 24 to 51 s each on 16 vCPUs (AMD EPYC, Intel Xeon).", "rev-vdW-DF2 force constants of an adsorbate by finite differences in the DFT code (66 atoms): 161 s on 16 vCPUs (AMD EPYC)."]}